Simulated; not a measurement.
{"formula": "CsSr(CO3)2", "space_group": "C2/c", "property": "band gap", "method": {"name": "HSE06, without phonons or spin–orbit coupling", "program": "dft", "known_error": "In our tests HSE06 and r²SCAN disagreed on which magnets are half-metals, as on Co₂MnSi and Co₂FeSi, and we have no test of one spin's gap against measurement."}, "notes": ["HSE06 exaggerates a metal's splitting of the spins, and can make a half-metal of one that really has no such gap, or no moments.", "The calculation keeps the crystal's symmetry, so it could miss a gap that needs orbitals or charges to order, or atoms to pair.", "The remaining notes are on the crystal's structure and ground state.", "r²SCAN can give a metal moments that are too large, or that the real one lacks, and can choose the wrong order."], "caution": "The crystal's structure or ground state is in some doubt; see the notes after the results.", "values": {"band_gap_eV": 0.0, "gap_of_one_spin_eV": 7.36, "sizes_of_the_largest_moments_within_atomic_spheres_μB": {"O": 0.12}}, "structure": {"cell": {"a": 9.364, "b": 10.197, "c": 7.61, "beta": 112.64}, "sites": [["Cs", "4e", 0, 0.1195, 0.25], ["Sr", "4e", 0, 0.6088, 0.25], ["C", "8f", 0.2264, 0.3822, 0.2486], ["O", "8f", 0.0946, 0.3809, 0.1077], ["O", "8f", 0.1793, 0.2124, 0.7256], ["O", "8f", 0.2413, 0.0207, 0.637]], "relaxed_in": "r²SCAN", "starting_structure": "a calculated one from the Alexandria database"}, "ground_state": {"method": "r²SCAN", "program": "dft", "energy_above_hull_meV_per_atom": 70, "band_gap_eV": 0.0, "magnetic_order": "ferromagnetic", "kind_of_order_is_decided_in_this_method": false}, "notes_on_the_results": {"notes": ["It is a half-metal in HSE06: the majority spin has a gap of 7.36 eV, with the Fermi level about 1.3 eV above the gap's lower edge.", "In r²SCAN it is a half-metal too.", "The remaining notes are on the crystal's structure and ground state.", "The magnetic order is undecided, since a rougher run with opposed spins, which are slight within the atomic spheres, ended near or below parallel spins and wasn't followed up.", "The crystal's carriers and moments are those of holes in its anions' p bands. A functional without exact exchange spreads such holes too far, and so can a hybrid on the same symmetric structure. A real crystal would probably trap them, on single anions or in bonds between two, and not be a magnetic metal."]}, "run_times": {"this_property": ["HSE06 single point with band energies (20 atoms, 45 k-points, bands at 8 k-points, spin-polarised): 2.1 min on 16 vCPUs (Intel Xeon)."]}}